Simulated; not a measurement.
{"formula": "Fr2CeAgBr6", "space_group": "Fm-3m", "property": "relaxed structure and formation energy", "method": {"name": "r²SCAN+U (U = 1 eV on Ce)", "program": "dft", "known_error": "On oxides and halides of Ce and uranium in our tests, it missed measured formation enthalpies by 0.04 eV per atom on average."}, "notes": ["A learned potential took the relaxation's first steps, and DFT finished it. No distortion of lower symmetry was looked for, except any that an order of spins or orbitals brings, so the crystal may be unstable against one.", "The values with spin–orbit coupling rest on a further run, with no atom moved and the spins started along c. All the others leave it out.", "The hull is built from a list of measured and predicted phases of these elements, in the same method. Most of those were relaxed by a learned potential and then loosely by DFT, which in a few left the potential's cell as it was.", "The energies of the metals with a U, and of O₂, F₂ and Cl₂, each have a shift that is fitted to measured formation enthalpies.", "Our list of phases has no other structure of this formula, so none was compared.", "Nearly all the compounds of Fr from which the hull is built are copies of like elements' compounds, so a missing competing phase is likelier than usual.", "Francium has no stable isotope, so this crystal is radioactive.", "The electrons with a U may settle in several states, and this is the lowest that a search found in this cell. The moment on Ce is the spin alone, without the orbital moment, which opposes the spin and is usually larger.", "The formation energy isn't corrected for spin–orbit coupling.", "In our tests on UO₂, CeO₂ and CeF₃, the gap in r²SCAN+U was about 1 to 3 eV too narrow (against the measured gaps in Chen and Kaltsoyannis, J. Phys. Chem. C 126, 11426, 2022; Lukens et al., Chemical Science, 2023; and Itoh et al., Journal of Luminescence, 2009).", "r²SCAN+U can choose the wrong magnetic order, or give one to a crystal that really has none."], "caution": "Some of these results are doubtful; see the notes after them.", "structure": {"cell": {"a": 11.503}, "sites": [["Fr", "8c", 0.25, 0.25, 0.25], ["Ag", "4a", 0, 0, 0], ["Ce", "4b", 0.5, 0.5, 0.5], ["Br", "24e", 0.248, 0, 0]], "relaxed_in": "r²SCAN+U (U = 1 eV on Ce)", "before_relaxation": {"source": "a guess, made by putting other elements into another crystal's structure, with its cell estimated from like compounds, by learned potentials and a fit to DFT's volumes", "space_group": "Fm-3m", "cell": {"a": 11.575}, "sites": [["Fr", "8c", 0.25, 0.25, 0.25], ["Ag", "4a", 0, 0, 0], ["Ce", "4b", 0.5, 0.5, 0.5], ["Br", "24e", 0.2475, 0, 0]]}}, "values": {"formation_energy_eV_per_atom": -1.827, "energy_above_hull_meV_per_atom": 0, "band_gap_eV": 2.06, "gap_is_direct": true, "least_direct_gap_eV": 2.06, "density_g_per_cm3": 5.12, "volume_Å3_per_atom": 38.05, "magnetic_order": "ferromagnetic", "kind_of_order_is_decided_in_this_method": false, "net_moment_μB_per_formula_unit": 1.0, "band_gap_with_spin_orbit_eV": 2.02, "dimensions_of_bonding": 3, "is_polar": false, "nearest_neighbours_Å": {"Ag–Br": 2.85, "Ce–Br": 2.9, "Fr–Br": 4.07}, "neighbours": {"Fr": "12 Br at 4.07 Å [FrBr₁₂ cuboctahedron]", "Ag": "6 Br at 2.85 Å [AgBr₆ octahedron]", "Ce": "6 Br at 2.90 Å [CeBr₆ octahedron]", "Br": "1 Ag at 2.85 Å, 1 Ce at 2.90 Å and 4 Fr at 4.07 Å"}, "lowest_mixture_of_other_formulas": [{"formula": "Fr2CeBr5", "space_group": "Pnma", "share_of_atoms": 0.8, "formation_energy_eV_per_atom": -2.159, "structure_is_by_analogy": true}, {"formula": "AgBr", "space_group": "Fm-3m", "share_of_atoms": 0.2, "formation_energy_eV_per_atom": -0.456, "structure_is_from": "the Materials Project"}], "energy_above_that_mixture_meV_per_atom": -9}, "notes_on_the_results": {"notes": ["Another state ties with parallel spins, which are shown by convention.", "Through its 6 Br, Ag shares corners with 6 Ce. Through its 6 Br, Ce shares corners with 6 Ag. That count leaves out Fr.", "The formation energy is relative to bcc Fr (a calculated form, as the solid has never been made), fcc Ag, Ce's fitted energy and solid Br₂.", "The relaxed crystal is itself among the listed phases, one built by analogy with a form of Cs₂AgCeBr₆.", "The magnetic order is undecided, since the lowest states are too close to rank with confidence. The spins lie 8.1 Å or more apart and hardly couple, so they would be paramagnetic at all but the lowest temperatures.", "Occupations of the f shells' natural orbitals, out of 1 for each spin, with U = 1 eV on Ce: Ce, majority 1.00, 0.04 × 3, 0.01 × 3 and minority 0.02 × 3, 0.01 × 3, 0.00.", "The band gap is direct, at L. Both edges of the gap belong to the majority spin. The valence bands are as high at W, to within 0.01 eV."]}, "run_times": {"relaxation_and_ground_state": ["The learned potential PET-MAD, first guess at the structure, which DFT may not use (10 atoms): 8 s on 4 vCPUs (AMD EPYC).", "r²SCAN+U single point, 9 runs: from 13 s (10 atoms, 16 k-points, spin-polarised, light settings) to 64 s (20 atoms, 16 k-points, spin-polarised, light settings) on 4 vCPUs (Intel Xeon), summing to 5.2 min.", "r²SCAN+U search for the lowest filling of the orbitals, 2 runs (10 atoms, 2×2×2 k-mesh, spin-polarised, light settings): 20 to 29 s each on 4 vCPUs (Intel Xeon).", "r²SCAN+U relaxation (10 atoms, 3×3×3 k-mesh, spin-polarised, 4 steps): 1.8 min on 4 vCPUs (Intel Xeon).", "r²SCAN+U relaxation, 3 runs (spin-polarised, 2 steps): from 25 s (10 atoms, 5×5×5 k-mesh) to 81 s (20 atoms, 64 k-points) on 16 vCPUs (Intel Xeon), summing to 2.5 min.", "r²SCAN+U single point with band energies, 2 runs (10 atoms, 128 k-points, spin-polarised): 20 s (bands at 22 k-points) and 21 s (bands at 21 k-points) on 16 vCPUs (Intel Xeon).", "r²SCAN+U single point with band energies (10 atoms, 16 k-points, bands at 10 k-points, spin-polarised): 45 s on 4 vCPUs (Intel Xeon).", "r²SCAN+U+SOC single point with band energies (10 atoms, 16 k-points, bands at 10 k-points): 74 s on 16 vCPUs (Intel Xeon).", "Together these used 1.8 vCPU-hours."]}}